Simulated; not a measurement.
{"formula": "Mg6Pd", "space_group": "Cmcm", "property": "surface energy and work function", "of": {"face": "(1 1 1)", "termination": "Mg, with Mg at 0.16 Å and Mg at 0.40 Å beneath it as cut"}, "method": {"name": "r²SCAN on a slab", "program": "dft", "known_error": "In our r²SCAN tests, work functions were 0.2 eV too low on average and up to 0.7 (37 faces of 16 crystals), and five elements' mean surface energies within 21% of measurement; compounds' are untested."}, "notes": ["The surface stress is rough: in our test on one face of a metal, it went from 0.8 to 1.9 N/m with the mesh and the thickness.", "The cut breaks 32.9 Mg–Mg (2.89 to 3.51 Å) and 6.6 Mg–Pd (2.77 to 2.84 Å) bonds per nm², for the two new faces together.", "The slab is bare and stoichiometric. A learned potential (PET-OMat) chose its cut and starting positions, from which r²SCAN relaxed it. A reconstruction may have been missed, and no other thickness was tried."], "values": {"surface_energy_J_per_m2": 0.87, "work_function_eV": 3.77, "tensile_surface_stress_averaged_over_directions_N_per_m": 0.5, "outer_atoms_move_out_from_slab_middle_A": {"Mg": -0.17}}, "structure": {"cell": {"a": 8.455, "b": 7.361, "c": 9.305}, "sites": [["Mg", "8e", 0.1752, 0, 0], ["Mg", "8f", 0, 0.3372, 0.0872], ["Mg", "8g", 0.1829, 0.7083, 0.25], ["Pd", "4c", 0, 0.0319, 0.25]], "relaxed_in": "r²SCAN", "starting_structure": "a calculated one from the Alexandria database", "slab": {"atoms": 42, "thickness_A": 14.3, "surface_cell": {"a": 5.61, "b": 10.86, "gamma": 85.9}}}, "ground_state": {"method": "r²SCAN", "program": "dft", "energy_above_hull_meV_per_atom": 6, "magnetic_order": "none"}, "run_times": {"this_property": ["The learned potential PET-OMat, first guess at the structure, which DFT may not use (14 atoms): 27 s on 4 vCPUs (AMD EPYC).", "The learned potential PET-OMat, screening and relaxations of candidate slabs, 3 runs (at most 112 atoms): from 46 s (1 face) to 3.6 min (13 faces) on 16 vCPUs, summing to 5.8 min.", "r²SCAN relaxation in a fixed cell, 5 runs (cell with vacuum, 4 steps): from 22 s (28 atoms, 49 k-points) to 63 s (56 atoms, 28 k-points) on 16 vCPUs, summing to 3.4 min.", "r²SCAN single point, 10 runs: from 10 s (14 atoms, 700 k-points) to 91 s (42 atoms, 50 k-points, cell with vacuum) on 16 vCPUs, summing to 8.9 min.", "Together these used 4.9 vCPU-hours.", "These runs were for 5 cuts of its faces together."]}}